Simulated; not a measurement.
{"formula": "PtAsSe4", "space_group": "C2/m", "property": "Bader charges", "method": {"name": "r²SCAN+rVV10, with Bader's analysis of the density", "program": "our DFT code", "known_error": "In our tests on over 100 crystals, our DFT code's and VASP's mean charges of an element differed by 0.01 e in the median, and by about 0.3 e at most, in perchlorates, where our DFT code's match a calculation with all the electrons."}, "notes": ["Sites are numbered by element in the order of the structure's list, and are given only where an element's atoms differ by 0.05 e or more.", "A Bader charge is not an oxidation state: in a salt it's usually smaller, and in an alloy it also counts how the atoms share the space.", "Our own script averages the atoms' charges, and gives any maximum of the density on a bond between two like atoms of a non-metal or metalloid to those atoms.", "Electrons between the atoms, as in an electride, count as an atom's unless the density has a maximum there.", "The values leave out spin–orbit coupling."], "values": {"mean_charges_e": {"Pt": 0.19, "As": 0.63, "Se": -0.21}, "charges_of_unlike_sites_e": {"Se1": -0.24, "Se2": -0.17}, "mean_basin_volumes_Å3": {"Pt": 17.4, "As": 15.8, "Se": 25.0}}, "structure": {"cell": {"a": 13.074, "b": 3.637, "c": 6.346, "beta": 118.1}, "sites": [["Pt", "2a", 0, 0, 0], ["As", "2d", 0, 0.5, 0.5], ["Se", "4i", 0.1293, 0, 0.8052], ["Se", "4i", 0.3772, 0, 0.7237]], "relaxed_in": "r²SCAN+rVV10", "starting_structure": "a calculated one from the Alexandria database"}, "ground_state": {"method": "r²SCAN+rVV10", "program": "our DFT code", "energy_above_hull_meV_per_atom": 48, "magnetic_order": "none"}, "run_times": {"this_property": ["Our DFT code, r²SCAN+rVV10 single point with Bader charges (6 atoms, 768 k-points): 11 s on 16 vCPUs (AMD EPYC)."]}}